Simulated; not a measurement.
{"formula": "Cs2PoBr2Cl4", "space_group": "I4/mmm", "property": "relaxed structure and formation energy", "method": {"name": "r²SCAN+rVV10", "program": "our DFT code", "known_error": "On compounds with a large volume per atom in our tests, it missed measured formation enthalpies by 0.06 eV per atom and volumes by 1.7% on average."}, "notes": ["A learned potential took the relaxation's first steps, and DFT finished it. No distortion of lower symmetry was looked for, except any that an order of spins or orbitals brings, so the crystal may be unstable against one.", "The values with spin–orbit coupling rest on a further run, with no atom moved. All the others leave it out. In our tests on six compounds, our DFT code and VASP differed by 0.01 eV per atom on average in the coupling's effect on the formation energy.", "The hull is built from a list of measured and predicted phases of these elements, in the same method. Most of those were relaxed by a learned potential and then loosely by DFT, which in a few left the potential's cell as it was.", "Without spin–orbit coupling, which lowers free atoms of Tl, Pb, Bi and Po, the cohesive energy is too high.", "The density takes Po's mass number as 209.", "Our list of phases has no other structure of this formula, so none was compared.", "Nearly all the compounds of Po from which the hull is built are copies of like elements' compounds, so a missing competing phase is likelier than usual.", "Polonium has no stable isotope, so this crystal is radioactive.", "Without spin–orbit coupling, the gap in r²SCAN+rVV10 of a compound of Pb, Bi or Po can be far wider than the real one, as it is in PbTe and Bi₂Te₃.", "With spin–orbit coupling a gap in r²SCAN+rVV10 is usually too narrow, so it needn't be nearer the real one than the gap without."], "structure": {"cell": {"a": 7.568, "c": 10.514}, "sites": [["Cs", "4d", 0, 0.5, 0.25], ["Po", "2a", 0, 0, 0], ["Br", "4e", 0, 0, 0.2624], ["Cl", "8h", 0.244, 0.244, 0]], "relaxed_in": "r²SCAN+rVV10", "before_relaxation": {"source": "a guess, made by putting other elements into another crystal's structure, with its cell estimated from like compounds, by learned potentials and a fit to DFT's volumes", "space_group": "I4/mmm", "cell": {"a": 7.654, "c": 10.695}, "sites": [["Cs", "4d", 0, 0.5, 0.25], ["Po", "2a", 0, 0, 0], ["Br", "4e", 0, 0, 0.2579], ["Cl", "8h", 0.2408, 0.2408, 0]]}}, "values": {"formation_energy_eV_per_atom": -1.575, "energy_above_hull_meV_per_atom": 3, "cohesive_energy_eV_per_atom": 2.93, "band_gap_eV": 3.04, "gap_is_direct": false, "least_direct_gap_eV": 3.41, "density_g_per_cm3": 4.28, "volume_Å3_per_atom": 33.45, "magnetic_order": "none", "formation_energy_with_spin_orbit_eV_per_atom": -1.515, "band_gap_with_spin_orbit_eV": 2.13, "least_direct_gap_with_spin_orbit_eV": 2.49, "dimensions_of_bonding": 3, "is_polar": false, "nearest_neighbours_Å": {"Po–Cl": 2.61, "Po–Br": 2.76, "Cs–Cl": 3.75}, "neighbours": {"Cs": "8 Cl at 3.75 Å and 4 Br at 3.79 Å [CsCl₈Br₄ cuboctahedron]", "Po": "4 Cl at 2.61 Å and 2 Br at 2.76 Å [PoCl₄Br₂ octahedron]", "Br": "1 Po at 2.76 Å and 4 Cs at 3.79 Å", "Cl": "1 Po at 2.61 Å and 4 Cs at 3.75 Å"}, "lowest_mixture_of_other_formulas": [{"formula": "Cs2PoCl6", "space_group": "Fm-3m", "share_of_atoms": 0.667, "formation_energy_eV_per_atom": -1.702, "structure_is_by_analogy": true}, {"formula": "Cs2PoBr6", "space_group": "Fm-3m", "share_of_atoms": 0.333, "formation_energy_eV_per_atom": -1.33}], "energy_above_that_mixture_meV_per_atom": 3}, "notes_on_the_results": {"notes": ["The formation energy is relative to bcc Cs, simple cubic Po, solid Br₂ and Cl₂ molecules.", "The relaxed crystal is itself among the listed phases, one built by analogy with a form of Cs₂TeBr₂Cl₄.", "No moments survive from a start with parallel spins.", "The band gap is indirect, from the zone-boundary point k = (0, 0, 1) to the zone-boundary point k = (0.5, 0, 0.5). The least direct gap lies at the zone-boundary point k = (0.5, 0, 0.5). Here k is in the reciprocal axes of the conventional cell."]}, "run_times": {"relaxation_and_ground_state": ["The learned potential PET-MAD, first guess at the structure, which DFT may not use (9 atoms): 9 s on 4 vCPUs (Intel Xeon).", "Our DFT code, r²SCAN+rVV10 single point, 3 runs (9 atoms): from 14 s (5×5×5 k-mesh) to 24 s (3×3×3 k-mesh, spin-polarised) on 4 vCPUs, summing to 56 s.", "Our DFT code, r²SCAN+rVV10 relaxation (9 atoms, 3×3×3 k-mesh, 9 steps): 73 s on 4 vCPUs (Intel Xeon).", "Our DFT code, r²SCAN+rVV10 single point with band energies, 2 runs (9 atoms, 3×3×3 k-mesh): 17 s (bands at 19 k-points) and 23 s (bands at 39 k-points) on 4 vCPUs (Intel Xeon).", "Our DFT code, r²SCAN+rVV10+SOC single point with band energies, 2 runs (9 atoms, 3×3×3 k-mesh): 25 s (bands at 10 k-points) and 87 s (with a search for the band edges over many further k-points) on 16 vCPUs (Intel Xeon).", "Together these used 42 vCPU-minutes."]}}